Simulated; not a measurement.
{"formula": "Ta4FeAl", "space_group": "P4/mcc", "property": "magnetic ground state among collinear orders", "method": {"name": "r²SCAN", "program": "dft", "known_error": "On metals of V to Ni other than oxides and halides in our tests, it told rightly whether a magnet has a net moment or is an antiferromagnet in 82 of 96, made strong magnets' net moments 14% too large on average, and gave moments to 13 of 22 that have no magnetic order. Its competing phases and elements may have used any of our builds. Put on one zero, their energies agreed within 0.13 meV per atom in nine of ten, but about one magnetic run in fifty ended in another state."}, "notes": ["The moments are spins alone, and a site's is that within a sphere whose radius is about 0.4 of its atom's shortest bond.", "The values with spin–orbit coupling rest on a further run, with no atom moved and the spins started along c. All the others leave it out.", "r²SCAN puts the magnetic metals Cr, Fe and Co too low in energy beside many of their compounds, so one that has been made can seem unstable, most of all where that element is among its competing phases.", "Plain r²SCAN's moments in the antiferromagnetic metals that we tested were about right where the measured ones are large, but 1 to 2 μB too high where those are about 2 μB or less. Plain r²SCAN also gives moments, small or large, to many metals that have no magnetic order."], "caution": "Some of these results are doubtful; see the notes after them.", "structure": {"cell": {"a": 6.299, "c": 5.011}, "sites": [["Ta", "8m", 0.1452, 0.3297, 0], ["Fe", "2a", 0, 0, 0.25], ["Al", "2c", 0.5, 0.5, 0.25]], "relaxed_in": "r²SCAN", "starting_structure": "a calculated one from the Alexandria database"}, "values": {"magnetic_order": "antiferromagnetic", "kind_of_order_is_decided_in_this_method": true, "net_moment_μB_per_formula_unit": 0.0, "site_moments_μB": {"Fe": [1.66, -1.66]}, "with_spin_orbit": {"sizes_of_spin_moments_μB": {"Fe": 1.63}}, "without_it_on_the_same_k_points": {"sizes_of_spin_moments_μB": {"Fe": 1.66}}, "list_of_orders": [{"order": "the ground state's order (spins opposed in none of the Fe–Fe pairs at 2.50 Å and all at 6.30 Å)", "energy_meV_per_magnetic_atom": -33}, {"order": "spins opposed in none of the Fe–Fe pairs at 2.50 Å and half at 6.30 Å", "energy_meV_per_magnetic_atom": -13.7}, {"order": "parallel spins", "energy_meV_per_magnetic_atom": 0}, {"order": "spins opposed in half of the Fe–Fe pairs at 2.50 Å and half at 6.30 Å", "energy_meV_per_magnetic_atom": 54}, {"order": "spins opposed in all of the Fe–Fe pairs at 2.50 Å and none at 6.30 Å (0.3 μB on Fe)", "energy_meV_per_magnetic_atom": 121}]}, "ground_state": {"method": "r²SCAN", "program": "dft", "energy_above_hull_meV_per_atom": 79}, "notes_on_the_results": {"notes": ["By their coarse meshes of k-points, the list's energies can be several meV off.", "Spins are parallel out to 5.01 Å, and opposed in all of the Fe–Fe pairs at 6.30 Å and in all at 6.78 Å. The spins form alternating (110) layers, 4.5 Å apart.", "This is the lowest state found from 15 collinear starts. The list's distances and energies, per Fe, are from rougher runs with fewer k-points, on the structure relaxed from parallel spins. With the two compared states relaxed and with the full k-points, this state lies 32 meV per Fe below parallel spins. The list leaves out further states, from +56 up."]}}